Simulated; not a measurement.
{"formula": "MnFe5Ni6", "space_group": "Cmmm", "property": "orbital make-up of the electronic states", "method": {"name": "r²SCAN, with Löwdin's projections of the states", "program": "our DFT code", "known_error": "In our tests on 61 crystals, our DFT code and VASP agreed within 0.05 eV on a centre and 1 point on a share nine times in ten, but another choice of orbitals often changes a share by 10 to 60% of itself, and typically moves a centre by 0.1 eV, or by 0.3 for an early metal's d and 0.7 for a metal's p."}, "notes": ["Our DFT code projects the states on free atoms' orbitals, made orthogonal by Löwdin's method, and our own script averages over energy, so counts and shares are approximate.", "A shell's centre is the mean energy of the middle 80% of its filled states, over all its element's atoms, and its marks are the means around their 10% and 90% points. Its count includes its share of the bonds, so a formally empty shell has one too.", "Energies are from the Fermi level, and states are counted down to −12 eV. A shell may have gaps between its marks, so its centre is a mean and needn't be a level. Weight in a distant band can pull a mark far out, and the centre too.", "Densities of states are of both spins, and are converged to about 5%, except beside narrow peaks and in dips. Those at the Fermi level are averaged over about 0.1 eV, so beside a steep edge they take in its tail.", "The rest of the states lies in shells that aren't named, such as most elements' outer s, or in no orbital, as between the atoms. Most metals' empty p shells aren't projected on, so their neighbours' counts and shares take in part of that weight.", "The remaining notes are on the crystal's structure and ground state.", "r²SCAN puts the magnetic metals Cr, Fe and Co too low in energy beside many of their compounds, so one that has been made can seem unstable, most of all where that element is among its competing phases.", "r²SCAN can give a metal moments that are too large, or that the real one lacks, and can choose the wrong order."], "values": {"filled_shells": {"Mn 3d": {"electrons_per_atom": 5.7, "centre_eV": -2.51, "lower_mark_eV": -4.7, "upper_mark_eV": -0.9}, "Fe 3d": {"electrons_per_atom": 6.7, "centre_eV": -3.05, "lower_mark_eV": -5.0, "upper_mark_eV": -0.9}, "Ni 3d": {"electrons_per_atom": 8.8, "centre_eV": -2.35, "lower_mark_eV": -4.2, "upper_mark_eV": -1.0}}, "states_at_the_fermi_level_per_eV_per_atom": 0.68, "mean_states_per_eV_per_atom_in_ranges_from_the_fermi_level": {"−1.5 to 0 eV": 1.31, "−0.3 to 0 eV": 0.74, "0 to 0.3 eV": 0.59, "0 to 1.5 eV": 0.74}, "shares_at_the_fermi_level_percent": {"Fe 3d": 48, "Ni 3d": 30, "Mn 3d": 5, "the rest": 17}, "states_at_the_fermi_level_per_eV_per_atom_of_its_element": {"Mn 3d": 0.37, "Fe 3d": 0.78, "Ni 3d": 0.41}}, "structure": {"cell": {"a": 3.615, "b": 10.837, "c": 6.957}, "sites": [["Mn", "2a", 0, 0, 0], ["Fe", "2d", 0, 0, 0.5], ["Fe", "4i", 0, 0.328, 0], ["Fe", "4j", 0, 0.3342, 0.5], ["Ni", "4l", 0, 0.5, 0.2493], ["Ni", "8n", 0, 0.1675, 0.2535]], "relaxed_in": "r²SCAN", "starting_structure": "a calculated one from the Alexandria database"}, "ground_state": {"method": "r²SCAN", "program": "our DFT code", "energy_above_hull_meV_per_atom": 30, "magnetic_order": "ferromagnetic"}, "notes_on_the_results": {"notes": ["Within 1.5 eV of the Fermi level the density of states, per eV and atom and averaged over about 0.1 eV, is highest (3.13) at −1.45 eV. Within 1.5 eV of the Fermi level it is lowest (0.44) at +0.50 eV."]}, "run_times": {"this_property": ["Our DFT code, r²SCAN single point with density of states (12 atoms, 500 k-points, 3,610-point k-mesh for the density of states, spin-polarised): 2.0 min on 16 vCPUs (AMD EPYC)."]}}